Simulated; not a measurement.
{"formula": "AlTi4N3", "space_group": "P6_3/mmc", "property": "the optical frequencies, with the atoms that move in each", "method": {"name": "lattice dynamics at Γ, starting from the crystal as relaxed in OFR2", "program": "VASP 6.6.1", "run_in": "OFR2", "as_run": ["VASP calculated the vibrations at Γ from displacements in OFR2, for the relaxed crystal."], "in_general": "The harmonic frequencies at the zone centre of the primitive cell are calculated in the ground state's own method and magnetic order, for a metal or an insulator. They leave out the longitudinal shift, anharmonicity and the rest of the zone, so they can't show that a crystal is stable. Against 15 or more crystals' measurements, r²SCAN's and HSE06's highest frequency was typically 2 or 3% off, more if soft. Our DFT code gives the force constants, or VASP the forces on displaced atoms, from which our own scripts take them. The scripts impose the crystal's symmetry and the acoustic sum rule, and find the modes."}, "notes": ["VASP calculated the vibrations at Γ from displacements in OFR2, for the relaxed crystal."], "values": {"lowest_optical_vibration_at_Γ_in_cm⁻¹": 69, "highest_vibration_at_Γ_without_the_longitudinal_shift_in_cm⁻¹": 614}, "structure": {"cell": {"a": 2.969, "c": 23.327}, "sites": [["Al", "2c", "1/3", "2/3", 0.25], ["Ti", "4e", 0, 0, 0.1545], ["Ti", "4f", "1/3", "2/3", 0.0539], ["N", "2a", 0, 0, 0], ["N", "4f", "1/3", "2/3", 0.6054]], "relaxed_in": "OFR2", "starting_structure": "a measured one from the Crystallography Open Database"}, "notes_on_the_results": {"notes": ["Optical vibrations at Γ in cm⁻¹, each with the element that has the largest share of its kinetic energy: 69 (×2, 81% Ti), 99 (×2, 62% Ti), 104 (81% Ti), 143 (×2, 88% Ti), 157 (66% Ti), 163 (×2, 64% Al), 187 (×2, 63% Al), 214 (×2, 97% Ti), 220 (×2, 72% Ti), 224 (88% Ti), 237 (×2, 100% Ti), 237 (×2, 92% Ti), 281 (49% Al), 338 (61% Al), 348 (96% Ti), 381 (58% Ti), 403 (100% Ti), 412 (86% Ti), 505 (×2, 90% N), 505 (×2, 90% N), 567 (82% N), 567 (83% N), 578 (88% N), 580 (87% N), 586 (×2, 88% N), 587 (×2, 88% N), 596 (×2, 88% N), 598 (×2, 88% N), 605 (94% N), 614 (94% N).", "Each element's frequency in cm⁻¹, if one of its atoms moved in every primitive cell, all in step, with the other atoms held, as a root mean square over sites and directions: Al 229, Ti 274 and N 540. That leaves out the forces between an atom and its own copies, the nearest 3.0 Å away, so an atom that moved alone could be far faster. The root mean square of all the frequencies at Γ, with the three acoustic ones as zero, is 392 cm⁻¹."]}, "run_times": {"this_calculation": ["VASP, OFR2 forces in one displaced cell for Γ phonons, 12 runs (16 atoms, 867 k-points): 7.4 to 38 min each on 16 vCPUs (AMD EPYC), summing to 4.5 h."]}}